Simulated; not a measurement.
{"formula": "RbZn(HSeO3)2Cl", "space_group": "P2/c", "property": "point defect", "of": {"defect": "Cl vacancy"}, "method": {"name": "r²SCAN supercell at one k-point, searched from several starting structures in PBEsol, corrected for its size, and set against HSE06's band edges", "program": "VASP 6.6.1, with our DFT code for the band edges and the permittivity, and pydefect 0.10.1 for the correction", "known_error": "Seven anion vacancies' levels were 0.6 eV from measured ones on average; formation energies were 0.5 eV off for Schottky and Frenkel pairs, nearly all in halides, and a like calculation of neutral oxygen vacancies was 0.8 eV off."}, "notes": ["Charges from +1 to −1 were calculated, in a supercell of 104 atoms whose images lie 12.3 Å apart. There, at one mean-value k-point, away from Γ, VASP relaxed five defect structures with PBEsol, and then, with r²SCAN, the best at each charge that the defect held. A relaxation stops, often at its first step in the second functional, once it is predicted to gain under 4 meV more in the first or 8 meV in the second, and that gain is counted. One that runs out of steps may have up to 50 meV left. The size correction (after Kumagai and Oba) uses a static permittivity of 4.5 to 8.0 by axis.", "The remaining notes are on the crystal's structure and ground state.", "The gap in r²SCAN is typically 20 to 30% too narrow, by our tests."], "caution": "Some of these results are doubtful; see the notes after them.", "values": {"host_band_gap_eV": 5.9, "stable_charges": [1, 0, -1], "transition_levels": [{"charges": "+1/0", "above_valence_band_eV": 4.18, "below_conduction_band_eV": 1.72}, {"charges": "0/-1", "above_valence_band_eV": 4.25, "below_conduction_band_eV": 1.65}], "formation_energy_with_fermi_level_at_valence_band_top_eV": {"+1": -1.33, "0": 2.85, "-1": 7.1}, "formation_energy_with_fermi_level_in_mid_gap_eV": 1.62, "growth_for_these_energies": {"favours_the_defect": "most", "chemical_potentials_from_elements_at_0_K_eV": {"Cl": -1.27}, "in_equilibrium_with": ["elemental Se", "solid Rb(H₂SeO₃)(HSeO₃) from the Materials Project", "solid H₂O from the Materials Project", "solid RbHSeO₃ from Alexandria", "solid Rb₂Zn₃(SeO₃)₄ (structure by analogy)"]}, "opposite_growth": {"chemical_potentials_from_elements_at_0_K_eV": {"Cl": -1.2}, "in_equilibrium_with": ["Cl₂ gas at 1000 K and 1 bar"], "adds_to_formation_energy_eV": 0.07}, "unpaired_electrons": {"+1": 0, "0": 1, "-1": 0}, "capture_of_a_carrier": {"charge_before": 0, "captures": "hole", "zero_phonon_line_eV": 4.18, "relaxation_energy_eV": 1.92, "mean_phonon_energy_meV": 49, "huang_rhys_factor": null, "classical_barrier_to_nonradiative_capture_eV": 0.67, "emission_peak_if_radiative_eV": 2.27, "emission_width_at_300_K_eV": 0.84}}, "structure": {"cell": {"a": 6.426, "b": 6.157, "c": 10.733, "beta": 103.28}, "sites": [["Rb", "2e", 0, 0.1628, 0.25], ["Zn", "2f", 0.5, 0.5605, 0.25], ["H", "4g", 0.0687, 0.341, 0.589], ["Se", "4g", 0.2954, 0.311, 0.9886], ["Cl", "2f", 0.5, 0.9338, 0.25], ["O", "4g", 0.0326, 0.2155, 0.926], ["O", "4g", 0.2463, 0.4523, 0.1157], ["O", "4g", 0.3135, 0.491, 0.3835]], "relaxed_in": "r²SCAN", "starting_structure": "a measured one from the Crystallography Open Database"}, "ground_state": {"method": "r²SCAN", "program": "our DFT code", "energy_above_hull_meV_per_atom": 0, "magnetic_order": "none"}, "notes_on_the_results": {"notes": ["Aligned by the mean electrostatic potential, HSE06's valence-band top lies 0.60 eV below r²SCAN's, and its conduction-band bottom 0.39 eV above r²SCAN's, whose gap is 4.92 eV with the supercell's settings. Unless it is said below, a deep level stays put while those edges move, so its depth changes by that edge's shift.", "At a charge of +1, one Zn atom nearby moves 1.1 Å away from the site, and then has 4 O at 1.98 to 2.06 Å and 1 Cl at 2.61 Å. At a charge of 0, with one unpaired electron and 54% of the atoms' spin on one Zn, its nearest Zn (at first 2.30 Å away) moves about 0.2 Å inwards. At a charge of −1, one Zn atom nearby moves 1.1 Å towards the site, and then has 4 O at 2.55 to 2.90 Å and 2 H at 2.95 to 2.99 Å.", "At a charge of 0 the defect can capture a hole from the valence-band top, which frees 4.18 eV. The atoms then move, by 12.6 amu^½ Å in mass-weighted distance, and give 1.92 eV to phonons, so the emission peaks at 2.27 eV. Of that relaxation, 0.33 eV is the correction for the cell's size, mostly for the ions' polarisation beyond it. The motion and its forces are only those within the cell. By the forces that set off that motion, the phonons' mean energy is 49 meV, and so the Huang–Rhys factor is 39. That makes the band 0.72 eV wide at half its height in the cold, and 0.84 eV at 300 K. The two states' parabolas cross 0.67 eV up, which is the classical barrier to capture without light. Any error in HSE06's gap passes into these energies. Stiff modes rule the phonons' mean energy, and far softer ones the atoms' motion, so that Huang–Rhys factor can't be trusted. The hole is taken from its band's edge, though by this method it first traps itself in this crystal, by 0.80 eV, which would lower the zero-phonon line by as much. In our tests in GaN, this method's emission peaks were 0.15 to 0.9 eV too low.", "Cl₂, H₂ and O₂ are taken as no richer than at 1000 K and 1 bar, and all else is at 0 K. With the Fermi level less than 1.33 eV above the valence-band top its energy is below zero, so it would form until it had pushed the Fermi level back.", "By this method, the last electron at a charge of −1 is bound hardly more deeply, if at all, than one that traps itself in the perfect crystal, which gains 1.85 eV with its self-interaction avoided. So it may belong or pass to the host, and that charge may not be stable. The charge 0 is stable by only 0.03 eV, which is within this method's error, so it may not be stable at all. Only the nearest neighbours are listed, so longer bonds may be left out. HSE06 often makes so wide a gap too narrow, by a few tenths of an eV or, in the widest, by over 2 eV, so levels may lie further from one edge or both than is given, and one just inside the true gap may be missed. The edges' error also passes into the formation energies of charged states, and of those with a shallow or localised carrier."]}, "run_times": {"this_property": ["Our DFT code, r²SCAN single point (26 atoms, 24 k-points): 14 s on 4 vCPUs (Intel Xeon).", "Our DFT code, HSE06 single point with band energies (26 atoms, 12 k-points, bands at 1 k-point): 61 s on 16 vCPUs (Intel Xeon).", "Our DFT code, r²SCAN single point with band energies (26 atoms, 48 k-points, bands at 4 k-points): 13 s on 16 vCPUs (Intel Xeon).", "Our DFT code, r²SCAN DFPT Γ-point phonons, permittivity and Born charges with their ground state (26 atoms, 24 k-points, further k-points of its own for the field's response): 77 s on 16 vCPUs (Intel Xeon).", "pydefect, finite-size charge corrections, 6 runs: 2 to 4 s each on 4 vCPUs, summing to 16 s.", "Its runs, timed or not, include those on the perfect crystal, and any on an element, but not those behind its hull of competing phases."]}}